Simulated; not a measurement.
{"series": "Scattering at Ru(10-10), ending in Ru that lies 0.78 Å above the next layer, with roughness on the atoms' scale", "what_changes": "the roughness", "about": "These values are gathered from the members' own records, and the series may have further members that aren't given here. A pair of members is compared in the methods that have both. The methods disagree on it if two put it in opposite orders, each by more than any stated margin, and it's otherwise too close to tell if one is within that margin. Signs are counted likewise. A percentage is null where the mean size is within the margin. Agreement between methods doesn't show that they're right.", "quantities": [{"quantity": "drift_lost", "methods_and_checks": ["Plane-wave PAW DFT in the DFT code gave the probabilities with which the face reflects each Bloch state at the Fermi level of a half-infinite crystal into each other one. Boltzmann's equation then gave what that costs a current along the face, with the crystal's own band velocities and one mean free path for all states. Nothing is fitted. Structures were relaxed in r²SCAN (with rVV10 under a sheet), in cells about 1 nm wide, but for steps and ordered layers. A learned potential first relaxed any defects and roughness, and annealed or melted any cover that was laid at random, which may have ordered. All methods share those structures. Faces and their endings were chosen by their geometry, and not by their energies. drift_lost is 0 for a face that keeps every electron's velocity along it, and 1 for a diffuse one, and it passes 1 where electrons are turned back. One minus it is the specularity that gives a thick film the same resistivity under Fuchs' boundary condition on this crystal's own Fermi surface. That isn't the one that the free-electron formula would fit, nor the share that keeps its wavevector. The added resistivity times the thickness is for one such face on a film that is much thicker than the mean free path, and doesn't depend on that path. Both are means over the current's directions in the face, unless one is named. A point defect's cross-section is the rise in drift_lost over the flat bare face's, times the area for each defect. The atoms are frozen. Left out are roughness on scales beyond the cell, any conduction by surface states or by a covering layer itself, collisions while an electron lingers at the face, and a thin film's own quantised bands. This method missed its lab check. The main method differed from 14 measured rises in resistivity of thin single-crystal films, of 6 elemental metals, by a factor of 1.8 on average (all too low), with a guessed roughness or cover and the other face diffuse. In the one magnet it was over fourfold too low. It differed from 12 measured effects of covering or roughening a face by a factor of 2.0 on average, and on differences between one metal's covers did hardly better than predicting none. Nearly all of those measurements are from one laboratory. No compound has a firm check. Earlier calculations of scattering at faces missed too. For adsorbates in eight small cells, a cutoff of 570 eV, a thicker slab and a denser self-consistent mesh each moved drift_lost by at most 1.5%, four times the summed k-points by at most 3% (but one bare face's by 7%), and a deeper and finer relaxation by at most 6%. Cells 1.5 times as wide moved it by at most 3% for four rough faces and by +13% for an oxidised one, and raised four lone adsorbates' cross-sections by 0 to 23%. A smearing of 0.2 eV can itself change a face's reflections. Quantum wave packets, in tight-binding models fitted to DFT, were run on wide unrelaxed films 4 to 10 nm thick, with a lifetime of 15 fs. Their rise over the bulk's resistivity was the following multiple of this model's for the same finite film: 1.07 to 1.4 for rough Cu(111) and Cu(100), 1.4 to 1.6 for rough Rh(111), 1.6 to 2.4 for rough Mo(100), 0.8 to 0.9 for flat Cu(111), 1.2 to 1.3 for flat Rh(111), and 1.6 to 1.9 for flat Mo(100). On flat Cu(100) they gave a rise of 2 to 4%, where this model gives under 0.5%."], "members": [{"member": "flat and bare", "r²SCAN": 0.454, "PBEsol": 0.444, "LAK": 0.458}, {"member": "a quarter of a further layer, on random sites", "note": "A whole layer of the conductor is 2.34 Å thick.", "r²SCAN": 0.849, "PBEsol": 0.847, "LAK": 0.848}, {"member": "half of a further layer, on random sites", "note": "A whole layer of the conductor is 2.34 Å thick. Its two samples' drift_lost differs by 0.06.", "r²SCAN": 0.833, "PBEsol": 0.831, "LAK": 0.829}, {"member": "three quarters of a further layer, on random sites", "note": "A whole layer of the conductor is 2.34 Å thick.", "r²SCAN": 0.812, "PBEsol": 0.81, "LAK": 0.81}, {"member": "about half of a further layer, on the sites nearest to one point", "note": "It has one in each 92 Å². A whole layer of the conductor is 2.34 Å thick.", "r²SCAN": 0.851, "PBEsol": 0.847, "LAK": 0.848}, {"member": "about one further layer's atoms, heaped two layers high about one point", "note": "It has one in each 92 Å². A whole layer of the conductor is 2.34 Å thick.", "r²SCAN": 0.848, "PBEsol": 0.853, "LAK": 0.842}, {"member": "half of a further layer, as a strip between two straight steps", "note": "A whole layer of the conductor is 2.34 Å thick. Its steps are about 12.8 Å apart.", "r²SCAN": 0.564, "PBEsol": 0.564, "LAK": 0.56}], "agreement": {"margin": 0.02, "all methods": {"on_each_member's_sign": {"agree": 7, "disagree": 0}, "on_each_pair's_order": {"agree": 14, "disagree": 0, "too_close_to_tell": 7}}, "PBEsol against r²SCAN": {"on_each_member's_sign": {"agree": 7, "disagree": 0}, "on_each_pair's_order": {"agree": 15, "disagree": 0, "too_close_to_tell": 6}, "mean_difference": -0.00214, "mean_absolute_difference_as_percent_of_the_mean_size": 0.5, "mean_absolute_difference_in_changes_between_members_as_percent_of_their_mean_size": 2.9}, "LAK against r²SCAN": {"on_each_member's_sign": {"agree": 7, "disagree": 0}, "on_each_pair's_order": {"agree": 14, "disagree": 0, "too_close_to_tell": 7}, "mean_difference": -0.00229, "mean_absolute_difference_as_percent_of_the_mean_size": 0.5, "mean_absolute_difference_in_changes_between_members_as_percent_of_their_mean_size": 2.1}}}]}